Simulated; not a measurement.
{"title": "A matched pair for the selective deposition of HfO₂: HfCl₄, with hexyne as the inhibitor, on Cu(111) and on Al₂O₃", "precursor": "HfCl₄ [hafnium tetrachloride]", "inhibitor": "hexyne [3-hexyne]", "co-reactant": "H₂O [water]", "series": ["Selective deposition: HfCl₄ [hafnium tetrachloride], after each inhibitor, on two surfaces. The first is bare Cu(111), and the second is amorphous Al₂O₃ with 7.2 OH per nm²", "Selective deposition: HfCl₄ [hafnium tetrachloride], after hexyne [3-hexyne], on two surfaces. The first is bare Cu(111), and the second is each member in turn"], "method": "Plane-wave PAW DFT, on periodic slabs. Learned potentials quenched any glass and proposed the poses and paths, and r²SCAN+rVV10 refined the lowest, so it gives the structures, bond lengths and charges. The other functionals' energies are single points on those structures, with hybrids only where the slab has a gap. A lower pose or path may exist, and only a few sorts of first reaction were searched. On a layer those were up to three sorts at what is left of the surface, and one attack on the inhibitor.", "known_errors": "Such calculations failed our test of whether they predict a measured selectivity. A kinetic rule, which we fixed beforehand, turned their energies into a call of growth on one surface, on the other, or with no selectivity. It was right for 22 of 50 published cases (44%), where always saying “no selectivity” is right for 25. Of the 25 selective cases it got 6 and had 3 backwards, and it called 9 of the other 25 selective. Where all the functionals agreed it was right for 19 of 38. On 24 further cases it got 11, as does that same guess. This tests the slabs, the energies and that rule together, and says nothing of any one energy's accuracy. The simpler comparisons of rates that are given here weren't tested themselves, and neither they nor the methods' agreement should be read as a forecast of whether or where a film grows. Each surface is one small, ideal patch, which is taken to stay as it is. A rate is that of the most reactive site that was found, however scarce, so a face with few such sites can seem as reactive as one with many. Steps, grain boundaries, dirt, later reactions, the precursor's decomposition in the gas and the growth of nuclei are left out, so a ratio of first steps' rates isn't a film's selectivity. This method's transition states missed our check against measurements: r²SCAN+rVV10 put 18 of 19, mostly of small molecules on silicon and metals, lower against the gas than experiments do, and was off by 0.38 eV on average (76% of their mean size, or 3.7 decades in a rate at 250 °C), and rev-vdW-DF2 by 0.30 eV (59%). A second check judged r²SCAN+rVV10's mean errors by pass marks that we fixed beforehand. Its measurements are mostly of small molecules, and its desorptions mostly of weakly bound ones, near 200 K. The 55 free-energy barriers to desorption from metals were 22% off, mostly too high, which passes, but is no better than guessing one value for all (rev-vdW-DF2 was 30% off, mostly too low, and misses). Without Au and Ag r²SCAN+rVV10's error is 32%, which would miss. The 31 on bare oxides and graphite were 18% off, which passes (rev-vdW-DF2 was 29% off, and misses). The 20 prefactors of desorption were 1.5 decades off, mostly too high, which only just passes, but is no better than guessing one value for all. The 16 free-energy barriers to a first reaction on metals were 26% off, mostly too low, which misses (rev-vdW-DF2 was 26% off, mostly too low, and misses). The 14 free-energy barriers to a layer's decomposition on metals were 51% off, mostly too high, which misses, and is no better than guessing one value for all (rev-vdW-DF2 was 50% off, and misses). The worst was four times too high, in a perfect layer that left its fragments no free site, and 3 more layers gave no value. The 10 chances that a precursor reacts at a collision were 4.2 decades off, too high in 8, which misses, and is no better than guessing one value for all (rev-vdW-DF2 was 4.0 decades off, too high in 8, and misses). About half of those references are our estimates from the dose that saturates a face, whereas the calculation is for its best site. The 12 chances that H₂ or CH₄ reacts at a collision with a metal were 1.6 decades off, too high in 12, which passes (rev-vdW-DF2 was 1.0 decades off, too high in 10, and passes). The 43 full layers' densities were 27% off, which misses. On metals the outcome was right for 42 of 43 molecules that react on heating, and 18 of 27 that leave whole, which misses. Another 5 of its slowest cases hadn't ended. No rate was checked for a precursor of Mo, Ru or Hf, on a native oxide, or for any precursor on a layer. The Al₂O₃ slab isn't in its lowest form. The values here count from the slab as it was prepared, unless they say otherwise.", "definitions": "Energies are electronic ones, in eV, with no zero-point term. A binding energy, a top and a reaction energy count from the surface and the molecule apart, and are negative where they lie lower. A reaction's top is its highest saddle, or what stands in for one, and its products may lie higher still. Its barrier is that top above the whole molecule's bound state, as it's given. No barrier was searched between that state and the gas or a path's start, so the desorption barrier is taken as the binding's size. A reaction's values are those of the site where its path was followed, and its product may lie lower at another. A table of the fastest reaction's rates takes each method's own fastest at each temperature. But on a layer each reaction's way in from the gas was followed too, and gives the top where it's the harder step. A layer's loss counts from the intact layer, with any co-reactant apart. It's that of one of the better-held molecules, so a weaker one may go sooner, and the last ones later. A method that has no value for it is given r²SCAN+rVV10's in the fates. Those and the uptakes are a freshly dosed layer's, before any co-reactant. A star marks what is bound to the surface, and ·H a molecule or ligand that has taken up a hydrogen.", "rates": {"about": "Rates are by transition-state theory, from each named method's energies on r²SCAN+rVV10's structures, with a value for each temperature. The spread is the range of the methods' logarithms. rev-vdW-DF2 and optB88-vdW are close kin, so their agreement shows little. Gases are ideal, with their translation, rigid rotation, symmetry number and spin. Calculated vibrations are r²SCAN+rVV10's harmonic ones, of the whole molecule and of the surface's light atoms that it engages. A small imaginary one counts as real, and any under 50 cm⁻¹ is raised to that. Vibrations from the clean face are r²SCAN+rVV10's harmonic ones for the same sort of state without the inhibitor, so they leave out any entropy that crowding takes. Estimated vibrations come from a rule of ours, which turns a gas's rigid motions into soft vibrations and is fitted to calculated ones, so their prefactors are only typical ones. On 919 calculated states, most of them outside that fit, it misses the free energy's thermal part by 12% on average (about 13-fold in a rate at 280 °C), and by far more with bulky ligands, so it's shifted to match a like calculated state where there is one. Every site is taken to cover 0.2 nm², to match the calculated one, to ignore its neighbours and to trap each molecule that strikes it while it's empty. Desorption follows from that by detailed balance. “At once” marks a constant over kT/h, about 10¹³ s⁻¹, where this theory fails and no spread is given. A reaction's rate is how fast an unreacted site is converted for good, if that were its only reaction. A product can fall back until its by-product leaves, or until a further step uses it up, which is assumed to take a second. Only the time that a site spends unreacted is counted, so a rate can exceed that step's. A layer's group that leaves as a molecule counts as lost only once it's in the gas. An H atom that splits off an arriving molecule on a metal is assumed not to return. The rate includes the wait for a molecule, so it can't exceed the collisions, and methods that all reach that limit may still differ on the barrier. Tunnelling, other conformers and a weakly bound molecule's free gliding are left out, so the spread isn't the whole error. These are single steps on an ideal face, and not rates of growth.", "celsius": [150, 250, 350], "pressures_Pa": {"precursor": 10, "inhibitor": 100, "co-reactant": 100}}, "surfaces": {"Cu(111)": {"is": "bare Cu(111)", "work_function_eV": {"r²SCAN+rVV10": 4.93}}, "Al₂O₃": {"is": "amorphous Al₂O₃ with 7.2 OH per nm²", "note": "This is one patch of 1.1 nm² of one glass, whose sites differ from each other and from other patches'.", "slab's_band_edges_from_the_vacuum_eV": {"r²SCAN+rVV10": {"highest_filled": -6.72, "lowest_empty": -2.14}, "HSE06-D3(BJ)": {"highest_filled": -7.6, "lowest_empty": -1.92}}}}, "precursor_on_the_clean_surfaces": {"Cu(111)": {"cell": "0.88 nm², 64 atoms before the gas, 4×4 k-points and 510 eV", "whole_molecule": {"shortest_distances_Å": {"its Hf to the face's Cu": 2.51, "its Cl to the face's Cu": 2.43}, "its_most_stretched_bond": "Hf–Cl, by 8%", "bader_charge_of_the_bound_molecule_e": -0.3, "binding_energy_eV": {"r²SCAN+rVV10": -1.24, "rev-vdW-DF2": -0.72, "optB88-vdW": -0.78, "spread": "0.52 eV (42%)"}, "vibrations": "calculated", "desorption": {"log10_prefactor_per_second_at_250_C": 16.5, "log10_rate_constant_per_second": {"r²SCAN+rVV10": [3.0, 5.6, 7.4], "rev-vdW-DF2": [9.2, 10.6, 11.6], "optB88-vdW": [8.5, 10.1, 11.1], "spread": [6.2, 5.0, 4.2]}}}, "fastest_reaction_by_r²SCAN+rVV10_at_250_C": {"equation": "HfCl₄ → HfCl₃* + Cl*", "doubts": ["Some of these results are doubtful; see the notes after them."], "sort": "scission of its Hf–Cl bond", "lengths_at_its_top_Å": {"Hf–Cl, parting": 2.95}, "bader_charge_of_the_gas's_atoms_at_its_end_e": -0.21, "barrier_eV": {"r²SCAN+rVV10": 0.13, "rev-vdW-DF2": 0.08, "optB88-vdW": 0.08, "spread": "0.05 eV (38%)"}, "top_eV": {"r²SCAN+rVV10": -1.11, "rev-vdW-DF2": -0.64, "optB88-vdW": -0.7, "spread": "0.47 eV (42%)"}, "reaction_energy_eV": {"r²SCAN+rVV10": -1.19, "rev-vdW-DF2": -0.71, "optB88-vdW": -0.77, "spread": "0.48 eV (40%)"}, "vibrations": "calculated", "log10_prefactor_per_second_at_250_C": 12.8, "notes_on_the_results": {"doubts": ["By r²SCAN+rVV10 at 250 °C its product mostly falls back, so its rate rests on the assumed further step, and would be higher if that is quicker, as when its parts move apart on the metal or one of them desorbs."]}}, "log10_rate_of_the_fastest_reaction_per_site_per_second": {"r²SCAN+rVV10": [0.0, -1.4, -3.1], "rev-vdW-DF2": [-4.6, -6.1, -7.0], "optB88-vdW": [-3.9, -5.5, -6.5], "spread": [4.6, 4.7, 3.9]}}, "Al₂O₃": {"cell": "1.11 nm², 111 atoms before the gas, 1×1 k-points and 540 eV", "doubts": ["Some of these results are doubtful; see the notes after them."], "whole_molecule": {"shortest_distances_Å": {"its Hf to the face's O": 2.19, "its Cl to the face's Al": 2.37, "its Cl to the face's H": 2.22}, "its_most_stretched_bond": "Hf–Cl, by 13%", "bader_charge_of_the_bound_molecule_e": -0.18, "binding_energy_eV": {"r²SCAN+rVV10": -2.61, "rev-vdW-DF2": -2.15, "optB88-vdW": -2.37, "HSE06-D3(BJ)": -2.77, "ωB97M-V": -2.84, "spread": "0.69 eV (26%)"}, "vibrations": "calculated", "desorption": {"log10_prefactor_per_second_at_250_C": 18.3, "log10_rate_constant_per_second": {"r²SCAN+rVV10": [-11.1, -5.4, -1.6], "rev-vdW-DF2": [-5.6, -1.0, 2.0], "optB88-vdW": [-8.2, -3.1, 0.3], "HSE06-D3(BJ)": [-12.9, -6.9, -2.9], "ωB97M-V": [-13.8, -7.7, -3.5], "spread": [8.2, 6.7, 5.5]}}}, "fastest_reaction_by_r²SCAN+rVV10_at_250_C": {"equation": "O–H* + HfCl₄ → O–HfCl₃* + HCl", "doubts": ["Some of these results are doubtful; see the notes after them."], "sort": "exchange of its Cl with the face's O–H", "lengths_at_its_top_Å": {"O–H, parting": 3.24, "H–Cl, forming": 1.29, "Hf–O, forming": 2.02}, "barrier_eV": {"r²SCAN+rVV10": 0.92, "rev-vdW-DF2": 0.83, "optB88-vdW": 0.85, "HSE06-D3(BJ)": 0.89, "ωB97M-V": 0.92, "spread": "0.09 eV (10%)"}, "top_eV": {"r²SCAN+rVV10": -1.69, "rev-vdW-DF2": -1.32, "optB88-vdW": -1.52, "HSE06-D3(BJ)": -1.88, "ωB97M-V": -1.92, "spread": "0.60 eV (36%)"}, "reaction_energy_with_the_by_product_in_the_gas_eV": {"r²SCAN+rVV10": -1.43, "rev-vdW-DF2": -1.12, "optB88-vdW": -1.25, "HSE06-D3(BJ)": -1.62, "ωB97M-V": -1.66, "spread": "0.54 eV (38%)"}, "desorption_barrier_of_the_by_product_eV": {"r²SCAN+rVV10": 0.29, "rev-vdW-DF2": 0.22, "optB88-vdW": 0.28, "HSE06-D3(BJ)": 0.29, "ωB97M-V": 0.26, "spread": "0.07 eV (24%)"}, "vibrations": "calculated", "log10_prefactor_per_second_at_250_C": 14.3, "notes_on_the_results": {"doubts": ["Its saddle is very loose, or another motion's."]}}, "log10_rate_of_the_fastest_reaction_per_site_per_second": {"r²SCAN+rVV10": [3.6, 4.1, 4.1], "rev-vdW-DF2": [4.1, 4.1, 4.1], "optB88-vdW": [4.0, 4.1, 4.1], "HSE06-D3(BJ)": [3.9, 4.1, 4.1], "ωB97M-V": [3.6, 4.1, 4.1], "spread": [0.5, 0.0, 0.0]}, "other_reactions": [{"equation": "HfCl₄ → HfCl₃* + Cl*", "doubts": ["Some of these results are doubtful; see the notes after them."], "r²SCAN+rVV10": {"top_eV": -2.42, "reaction_energy_eV": -2.44}, "notes_on_the_results": {"doubts": ["At 250 °C its product mostly falls back.", "Its product is only a shoulder just past the saddle, and no settled form of it was found."]}}], "notes_on_the_results": {"doubts": ["One of the face's protons moved to, or well towards, another atom under the bound molecule. The binding includes that, and no barrier to it was searched for."]}}}, "inhibitor_on_the_clean_surfaces": {"Cu(111)": {"cell": "0.88 nm², 64 atoms before the gas, 4×4 k-points and 510 eV", "whole_molecule": {"shortest_distances_Å": {"its C to the face's Cu": 2.06}, "its_most_stretched_bond": "C–C, by 14%", "bader_charge_of_the_bound_molecule_e": -0.64, "binding_energy_eV": {"r²SCAN+rVV10": -1.9, "rev-vdW-DF2": -1.41, "optB88-vdW": -1.36, "spread": "0.54 eV (28%)"}, "vibrations": "calculated", "desorption": {"log10_prefactor_per_second_at_250_C": 18.7, "log10_rate_constant_per_second": {"r²SCAN+rVV10": [-3.5, 0.7, 3.6], "rev-vdW-DF2": [2.3, 5.4, 7.5], "optB88-vdW": [3.0, 6.0, 8.0], "spread": [6.5, 5.3, 4.4]}}}, "fastest_reaction_by_r²SCAN+rVV10_at_250_C": {"equation": "hexyne → C₆H₉* + H*, by C–H scission", "doubts": ["Some of these results are doubtful; see the notes after them."], "sort": "scission of one of its C–H bonds", "lengths_at_its_top_Å": {"C–H, parting": 1.68}, "bader_charge_of_the_gas's_atoms_at_its_end_e": -0.85, "barrier_eV": {"r²SCAN+rVV10": 1.2, "rev-vdW-DF2": 1.21, "optB88-vdW": 1.3, "spread": "0.10 eV (8%)"}, "top_eV": {"r²SCAN+rVV10": -0.71, "rev-vdW-DF2": -0.2, "optB88-vdW": -0.06, "spread": "0.65 eV (92%)"}, "reaction_energy_eV": {"r²SCAN+rVV10": -1.31, "rev-vdW-DF2": -0.74, "optB88-vdW": -0.63, "spread": "0.68 eV (52%)"}, "vibrations": "calculated", "log10_prefactor_per_second_at_250_C": 13.7, "notes_on_the_results": {"doubts": ["By r²SCAN+rVV10 at 250 °C its H could return within a second, so its rate holds only if that H is carried off.", "Its reaction energy is that of a lower form of the product, to which no way was calculated."]}}, "log10_rate_of_the_fastest_reaction_per_site_per_second": {"r²SCAN+rVV10": [1.2, 3.6, 5.0], "rev-vdW-DF2": [1.0, 3.1, 2.9], "optB88-vdW": [0.0, 1.9, 1.7], "spread": [1.2, 1.7, 3.3]}}}, "inhibitor_layers": {"Cu(111)": {"form": "a layer of C₆H₉ from hexyne, held by C–Cu bonds (hexyne → C₆H₉* + ½ H₂)", "molecules_in_the_cell": 4, "molecules_per_nm2": 2.7, "height_Å": 4.5, "bonds_to_the_face": {"C–Cu": {"for_each_molecule": 7.0, "mean_Å": 2.12}}, "share_of_the_face_hidden_from_above": 0.88, "widest_opening_from_above_Å": 2.2, "widest_opening_with_one_missing_Å": 3.4, "energy_of_adding_the_first_eV": {"r²SCAN+rVV10": -0.95, "rev-vdW-DF2": -0.55, "optB88-vdW": -0.5, "spread": "0.45 eV (47%)"}, "loss_by_H₂O": {"equation": "C₆H₉* + H₂O → hexyne + OH*", "doubts": ["Some of these results are doubtful; see the notes after them."], "top_eV": {"r²SCAN+rVV10": 0.21, "rev-vdW-DF2": 0.33, "optB88-vdW": 0.29, "spread": "0.12 eV (57%)"}, "reaction_energy_with_the_by_product_in_the_gas_eV": {"r²SCAN+rVV10": 0.67, "rev-vdW-DF2": 0.56, "optB88-vdW": 0.51, "spread": "0.16 eV (24%)"}, "vibrations": "calculated", "log10_rate_per_molecule_per_second": {"r²SCAN+rVV10": [-1.1, -0.1, 0.2], "rev-vdW-DF2": [-1.7, -1.1, -0.7], "optB88-vdW": [-1.3, -0.7, -0.4], "spread": [0.6, 1.0, 0.9]}, "notes_on_the_results": {"doubts": ["A stretch of its way has no located saddle, and a higher one may lie there.", "The layer is crowded, in that its weakest molecule gains 0.4 eV less than a lone one in r²SCAN+rVV10. Any one molecule's loss can relieve that, so a fast loss may only thin the layer."]}}}, "Al₂O₃": {"no_layer": "No layer was built, since by r²SCAN+rVV10 the whole molecule leaves within a second even at 100 °C, and no reaction that was found would leave a lasting product within an hour at 1 kPa and up to 400 °C."}}, "precursor_on_a_full_layer": {"Cu(111)": {"note": "These take the layer as given, though r²SCAN+rVV10 doesn't show it to stay at 150 °C.", "cell": "1.48 nm², with 168 atoms in the slab and its layer, 2×2 k-points and a cutoff of 510 eV", "doubts": ["Some of these results are doubtful; see the notes after them."], "not_searched": ["No attack on the inhibitor was searched, since none of the usual sorts suits it and this precursor."], "whole_molecule": {"shortest_distances_Å": {"its Cl to the face's Cu": 2.57, "its Hf to an inhibitor's C": 2.31}, "height_of_its_Hf_above_the_undisturbed_layer's_highest_heavy_atom_Å": 0.2, "bader_charge_of_the_bound_molecule_e": -0.2, "binding_energy_eV": {"r²SCAN+rVV10": -0.96, "rev-vdW-DF2": -0.65, "optB88-vdW": -0.9, "spread": "0.31 eV (32%)"}, "vibrations": "estimated", "desorption": {"log10_prefactor_per_second_at_250_C": 16.8, "log10_rate_constant_per_second": {"r²SCAN+rVV10": [6.1, 8.2, 9.5], "rev-vdW-DF2": [9.8, 11.2, 12.1], "optB88-vdW": [6.9, 8.8, 10.1], "spread": [3.7, 3.0, 2.6]}}}, "fastest_reaction_by_r²SCAN+rVV10_at_250_C": {"equation": "HfCl₄ → HfCl₃* + Cl*", "doubts": ["Some of these results are doubtful; see the notes after them."], "sort": "scission of its Hf–Cl bond", "lengths_at_its_top_Å": {"Hf–Cl, parting": 3.48}, "barrier_eV": {"r²SCAN+rVV10": 0.41, "rev-vdW-DF2": 0.41, "optB88-vdW": 0.45, "spread": "0.04 eV (10%)"}, "top_eV": {"r²SCAN+rVV10": -0.56, "rev-vdW-DF2": -0.24, "optB88-vdW": -0.44, "spread": "0.32 eV (57%)"}, "reaction_energy_eV": {"r²SCAN+rVV10": -0.68, "rev-vdW-DF2": -0.35, "optB88-vdW": -0.53, "spread": "0.33 eV (49%)"}, "vibrations": "from the clean face and estimated", "log10_prefactor_per_second_at_250_C": 13.1, "notes_on_the_results": {"doubts": ["By r²SCAN+rVV10 at 250 °C its product mostly falls back, so its rate rests on the assumed further step, and would be higher if that is quicker.", "The search moved inhibitors by up to 1.9 Å across the face, and the energies include that. No barrier to those moves was calculated, so the layer may block more than this shows."]}}, "log10_rate_of_the_fastest_reaction_per_site_per_second": {"r²SCAN+rVV10": [-5.0, -6.4, -7.3], "rev-vdW-DF2": [-8.9, -9.6, -9.9], "optB88-vdW": [-6.8, -7.8, -8.5], "spread": [3.9, 3.2, 2.6]}, "notes_on_the_results": {"doubts": ["The search moved inhibitors by up to 1.9 Å across the face, and the energies include that. No barrier to those moves was calculated, so the layer may block more than this shows."]}}}, "precursor_on_a_layer_with_one_molecule_missing": {"Cu(111)": "Its search failed, or found no lasting reaction though the full layer's did, so no value is given."}, "comparison": {"about": "These are calculated steps on ideal slabs, and no forecast of whether or where a film grows, even where the methods agree. A rule that we built on such steps called 22 of 50 published cases of selective deposition rightly (44%), where always saying “no selectivity” gets 25. What follows comes from the same states as the rates above. The precursor's uptake is how often an empty site gains it for at least a second. Where the bound molecule stays that long, every collision is assumed to count, less any that a calculated saddle before that state turns back. Otherwise it's the collisions times the chance of its likeliest reaction that leaves its central atom there. It has a range where a product can fall back or carry that atom off, or where the whole molecule, if it ignored its neighbours, would fill most sites but leaves within a second, as the further step that uses that state up takes a second or no time. Where r²SCAN+rVV10 has a by-product leave within that second, its calculated exit is the further step, and gives no range. By our own criterion the inhibitor stays where a lone molecule takes the layer's form within 100 s at 100 Pa, and then can't return to the gas within a second. A form that loses an H to a metal, or an acidic one to a bare metallic nitride's N or a metal's adsorbed O (whose hop to the metal is assumed), stays instead unless it's over 0.2 eV uphill in free energy, with that H adsorbed or gone as H₂ at 0.1 Pa, and always where we lack the H's energy. The layer is then taken to be complete, unless heat removes one of its molecules, or takes one over the top of a scission on a metal (other than a β hydrogen's), within a second, which may only thin it, and the precursor then has no rate. Nor has it where a form that wouldn't last crosses such a top, or loses one of two fragments other than H, sooner than it returns to the gas. Otherwise, where no form stays the surface is taken to be clean, though a few molecules may still break there, and where only another form does, whose layer wasn't calculated, the precursor has no rate. A layer is full by our own cut-off on what a further molecule gains, and a missing molecule's site is as it was before the inhibitor came. Further bonds, cross-links and reactions of a molecule's leftover ligands are left out, and only a few sorts of loss were searched. A form that has given off a by-product is assumed not to return, though on a hydroxylated oxide it might, by taking a neighbouring OH's proton.", "the_inhibitor's_fate": {"Cu(111)": {"note": "These leave out its decomposition, which has no calculated rate.", "r²SCAN+rVV10": ["stays in another form", "stays unless it decomposes", "stays unless it decomposes"], "rev-vdW-DF2": ["stays but may not fill its layer", "stays but may not fill its layer", "stays only if its by-product can't return"], "optB88-vdW": ["stays but may not fill its layer", "stays only if its by-product can't return", "stays only if its by-product can't return"]}, "Al₂O₃": {"r²SCAN+rVV10": ["reacts too slowly to stay", "reacts too slowly to stay", "reacts too slowly to stay"], "rev-vdW-DF2": ["reacts too slowly to stay", "reacts too slowly to stay", "reacts too slowly to stay"], "optB88-vdW": ["reacts too slowly to stay", "reacts too slowly to stay", "reacts too slowly to stay"], "HSE06-D3(BJ)": ["reacts too slowly to stay", "reacts too slowly to stay", "reacts too slowly to stay"], "ωB97M-V": ["reacts too slowly to stay", "reacts too slowly to stay", "reacts too slowly to stay"]}}, "log10_of_the_precursor's_uptake_on_Cu(111)_over_that_on_Al₂O₃": {"without the inhibitor": {"r²SCAN+rVV10": ["-3.0 to 0.0", "-5.5 to 0.0", "-7.2 to 0.0"], "rev-vdW-DF2": ["-8.8 to 0.0", "-10.2 to 0.0", "-11.1 to -0.1"], "optB88-vdW": ["-8.1 to 0.0", "-9.6 to 0.0", "-10.6 to 0.0"], "spread": [5.8, 4.7, 3.9]}}, "at_250_C": {"the inhibitor": "By r²SCAN+rVV10, on Cu(111) the inhibitor stays unless it decomposes, and on Al₂O₃ it reacts too slowly to stay. On Cu(111) the layer's form lasts only if the H that it loses is carried off. On Cu(111) H₂O removes a better-held molecule of the layer in very roughly 10^0 s (C₆H₉* + H₂O → hexyne + OH*, +0.7 eV), which may only thin it, as it's crowded. What that leaves can differ from the calculated gap. On Cu(111) no rate is given for the layer's loss by heat.", "without the inhibitor": "By r²SCAN+rVV10, on Cu(111) the precursor is taken up by reacting (HfCl₄ → HfCl₃* + Cl*), at about 10^-1 s⁻¹, or at about 10^4 s⁻¹ if that product, which can fall back, is used up at once. On Al₂O₃ the precursor binds by 2.6 eV and stays, and is assumed to be taken up at every collision, which is an upper limit, as any barrier on its way in is left out. Its calculated uptake is left undecided between the two by all 3 methods."}}, "run_times": {"about": "Measured hours of all the calculations that this pair draws on, most of which other records share. A card is a GPU.", "programs": ["dft", "dft", "PET-MAD-S 1.6.0", "simple-dftd3 1.7"], "r²SCAN+rVV10": {"core_hours": 657.41}, "rev-vdW-DF2": {"core_hours": 97.19}, "optB88-vdW": {"core_hours": 95.46}, "HSE06-D3(BJ)": {"core_hours": 0.85, "card_hours": 0.07}, "ωB97M-V": {"core_hours": 2.42, "card_hours": 0.13}, "searches, and other runs": {"core_hours": 329.48, "card_hours": 0.15}}}